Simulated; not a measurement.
{"formula": "Y2RhPt9", "space_group": "P4/mmm", "property": "Bader charges", "method": {"name": "r²SCAN, with Bader's analysis of the density", "program": "our DFT code", "known_error": "In our tests on over 100 crystals, our DFT code's and VASP's mean charges of an element differed by 0.01 e in the median, and by about 0.3 e at most, in perchlorates, where our DFT code's match a calculation with all the electrons."}, "notes": ["Sites are numbered by element in the order of the structure's list, and are given only where an element's atoms differ by 0.05 e or more.", "A Bader charge is not an oxidation state: in a salt it's usually smaller, and in an alloy it also counts how the atoms share the space.", "Our own script averages the atoms' charges, and gives any maximum of the density on a bond between two like atoms of a non-metal or metalloid to those atoms.", "Electrons between the atoms, as in an electride, count as an atom's unless the density has a maximum there.", "The values leave out spin–orbit coupling.", "The remaining notes are on the crystal's structure and ground state.", "The magnetic orders were compared without spin–orbit coupling, which is strong on Rh, and can change which is lowest.", "r²SCAN can give a metal moments that are too large, or that the real one lacks, and can choose the wrong order."], "values": {"mean_charges_e": {"Y": 1.8, "Rh": 0.33, "Pt": -0.44}, "charges_of_unlike_sites_e": {"Pt1": -0.12, "Pt2": -0.59, "Pt3": -0.61, "Pt4": -0.36}, "mean_basin_volumes_Å3": {"Y": 12.0, "Rh": 13.8, "Pt": 17.8}}, "structure": {"cell": {"a": 4.033, "c": 12.185}, "sites": [["Y", "2g", 0, 0, 0.3299], ["Rh", "1a", 0, 0, 0], ["Pt", "1c", 0.5, 0.5, 0], ["Pt", "2e", 0, 0.5, 0.5], ["Pt", "2h", 0.5, 0.5, 0.3281], ["Pt", "4i", 0, 0.5, 0.1559]], "relaxed_in": "r²SCAN", "starting_structure": "a calculated one from the Alexandria database"}, "ground_state": {"method": "r²SCAN", "program": "our DFT code", "energy_above_hull_meV_per_atom": 61, "magnetic_order": "ferromagnetic"}, "run_times": {"this_property": ["Our DFT code, r²SCAN single point with Bader charges (12 atoms, 484 k-points, spin-polarised): 27 s on 16 vCPUs (AMD EPYC)."]}}